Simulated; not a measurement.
{"material": "Zr on 4H-SiC(000-1)", "family": "contacts to silicon carbide", "design": {"semiconductor": "4H-SiC", "face": "(000-1)", "contact": "Zr"}, "name": "Zr on 4H-SiC(000-1)", "semiconductor": "4H-SiC", "semiconductor_face": "(000-1)", "contact": "Zr", "contact_structure": "hcp", "contact_space_group": "P6_3/mmc", "spin": "none, so any magnetic order is left out", "terminating_element": null, "segregated_element": null, "method": "Periodic cells of alternating semiconductor and contact, each with two interfaces and its own orientation of the contact, which takes the strain. The learned potential PET-MAD chose each cell's endings and arrangement. Our DFT code then relaxed all but the semiconductor's middle in r²SCAN (PAW, 480 eV). A barrier joins r²SCAN's Fermi level to the bulk's HSE06 band edges through the electrostatic potential in that middle, with spin–orbit coupling in the valence edge. It is the named face's, and the interface energy is the mean of that face's and the opposite one's. The interface energy is against the bulk semiconductor and the strained contact, whose strain energy is the learned potential's, at the chemical potentials given, and against the pure element for any added atoms. A relaxation has settled once its forces are under 0.12 eV/Å and the next step promises under 0.03 eV, or once they are under 0.35 eV/Å and two steps have gained under 0.03 eV.", "check_against_measurements": {"summary": "This method failed its comparison with measurements on such contacts. Against 8 published barriers of cleanly laid or reacted contacts on bare 6H-SiC, it was 0.39 eV off (root mean square), and 0.18 eV too high on average. Seven more, on oxygen-covered 3C-SiC, were 0.71 eV too low. Over all 15, the difference between two contacts was 0.51 eV off, which is worse than the 0.41 eV of predicting none, and had the right sign in only 12 of 23 pairs that differ by 0.2 eV or more. Most compounds, and interface energies, are unchecked. The calculated gaps are 0.11 to 0.14 eV under the measured ones in Hara's thesis (Kyoto University). So these values are this method's, and aren't known to be a real contact's.", "properties": {}}, "notes": ["a negative interface energy may mean that the two crystals gain by reacting, or may come from a free chemical potential's being put in the middle of its range. The barrier is that of the arrangements found, and another search could give a different one", "on this polar face the barrier is rough, as the potential's slope in the semiconductor's middle is followed in a straight line to the face", "every interface is clean and at 0 K; the search lets the outer 3 to 4 Å of each crystal mix, which for a reactive metal can take up most or all of the contact, as that may be only 11 Å thick", "the search is short and can miss the lowest arrangement, and the barriers have no image lowering or band bending", "the k-mesh is shifted to leave out the zone's centre, so states at a band's very edge aren't sampled; a negative barrier means that the Fermi level lies in the band, and its size is rough", "VASP supplied the band edges' small steps from the k-mesh to the true extrema, and the spin–orbit shift", "the search could add or remove outer atoms, so the element that meets the contact needn't be the one that usually ends this face"], "electron_barrier_eV": 0.9, "hole_barrier_eV": 2.23, "hse06_band_gap_eV": 3.14, "interface_energy_J_per_m2": -0.03, "values_are": "means over the cells", "cells_without_a_result": 0, "barrier_standard_error_eV": 0.16, "barrier_standard_error_is": "from the 0.27 eV by which such a contact's cells usually scatter", "chemical_potentials_against_the_elements_eV": {"Si": -0.36, "C": -0.36, "Zr": 0.0}, "cells": [{"contact_face": "(10-10)", "contact_strains_percent": [3.4, -5.2], "area_angstrom2": 32.8, "formula": "C36Si36Zr20", "electron_barrier_eV": 0.81, "hole_barrier_eV": 2.32, "interface_energy_J_per_m2": 0.06, "rough_electron_barrier_at_the_opposite_face_eV": 0.92, "k_mesh": [6, 6, 1], "largest_force_eV_per_angstrom": 0.067, "relaxation_settled": true, "thickest_mixed_layer_angstrom": 0.0, "contact_atoms": 20, "contact_atoms_over_3.6_angstrom_from_the_semiconductors": 12, "structure_from_the_learned_potential": {"lattice_angstrom": [[6.152, 0.0, 0.0], [3.076, 5.327, 0.0], [-3.069, -0.603, 35.688]], "species": ["Zr", "Zr", "Zr", "Zr", "Zr", "Zr", "Si", "Si", "Si", "Si", "C", "C", "C", "C", "Si", "Si", "Si", "Si", "C", "C", "C", "C", "Si", "Si", "Si", "Si", "C", "C", "C", "C", "Si", "Si", "Si", "Si", "C", "C", "C", "C", "Si", "Si", "Si", "Si", "C", "C", "C", "C", "Si", "Si", "Si", "Si", "C", "C", "C", "C", "Si", "Si", "Si", "Si", "C", "C", "C", "C", "Si", "Si", "Si", "Si", "C", "C", "C", "C", "Si", "Si", "Si", "Si", "C", "C", "C", "C", "Zr", "Zr", "Zr", "Zr", "Zr", "Zr", "Zr", "Zr", "Zr", "Zr", "Zr", "Zr", "Zr", "Zr"], "cartesian_positions_angstrom": [[3.083, 0.234, -15.295], [6.159, 0.234, -15.295], [6.157, 3.551, -12.521], [3.081, 3.551, -12.521], [1.544, 0.887, -12.524], [4.619, 0.887, -12.524], [7.691, 2.666, -10.354], [4.616, 2.666, -10.354], [6.154, 5.33, -10.355], [3.078, 5.33, -10.355], [1.539, 0.889, -9.763], [4.615, 0.889, -9.763], [6.153, 3.553, -9.763], [3.077, 3.553, -9.764], [1.539, 0.891, -7.865], [4.614, 0.891, -7.865], [3.076, 3.554, -7.866], [6.152, 3.554, -7.865], [7.69, 4.442, -7.26], [3.076, 1.778, -7.259], [6.152, 1.778, -7.26], [4.614, 4.442, -7.26], [3.076, 1.777, -5.35], [4.614, 4.441, -5.351], [6.152, 1.778, -5.351], [7.69, 4.441, -5.351], [4.614, 0.889, -4.728], [6.152, 3.553, -4.727], [1.537, 0.888, -4.728], [3.076, 3.553, -4.728], [4.614, 0.888, -2.832], [6.152, 3.552, -2.832], [1.538, 0.888, -2.832], [3.076, 3.552, -2.832], [0.0, 0.0, -2.209], [7.69, 2.664, -2.209], [6.152, 5.327, -2.209], [4.614, 2.664, -2.209], [0.0, 0.0, -0.315], [7.69, 2.664, -0.315], [6.152, 5.327, -0.315], [4.614, 2.664, -0.315], [4.614, 0.888, 0.315], [6.152, 3.552, 0.315], [1.538, 0.888, 0.315], [3.076, 3.552, 0.315], [4.614, 0.888, 2.203], [6.152, 3.552, 2.203], [1.538, 0.888, 2.203], [3.076, 3.552, 2.203], [3.076, 1.776, 2.826], [4.614, 4.44, 2.826], [6.152, 1.776, 2.826], [7.69, 4.44, 2.826], [3.076, 1.776, 4.718], [4.614, 4.439, 4.718], [6.152, 1.776, 4.718], [7.69, 4.44, 4.718], [4.614, 0.888, 5.357], [6.152, 3.551, 5.357], [1.538, 0.887, 5.357], [3.076, 3.551, 5.357], [6.151, 3.55, 7.233], [3.075, 3.55, 7.233], [4.613, 0.886, 7.233], [1.537, 0.886, 7.233], [3.076, -0.002, 7.865], [6.151, -0.002, 7.865], [7.689, 2.662, 7.865], [4.613, 2.662, 7.864], [7.69, 2.66, 9.749], [4.614, 2.66, 9.749], [6.152, 5.324, 9.749], [3.076, 5.324, 9.749], [1.538, 0.885, 10.393], [4.614, 0.885, 10.393], [3.076, 3.549, 10.393], [6.152, 3.549, 10.393], [3.078, 1.768, 12.173], [6.154, 1.768, 12.173], [7.692, 4.43, 12.169], [4.616, 4.43, 12.169], [1.549, 2.528, 14.879], [4.625, 2.528, 14.879], [3.087, 5.192, 14.868], [6.163, 5.192, 14.868], [3.093, 2.432, 17.638], [6.169, 2.432, 17.638], [7.707, 5.094, 17.623], [4.631, 5.094, 17.623], [1.552, 2.295, 20.403], [4.628, 2.295, 20.403]]}, "structure_relaxed_in_r2scan": {"lattice_angstrom": [[6.152, 0.0, 0.0], [3.076, 5.327, 0.0], [-3.069, -0.06, 35.625]], "species": ["Zr", "Zr", "Zr", "Zr", "Zr", "Zr", "Si", "Si", "Si", "Si", "C", "C", "C", "C", "Si", "Si", "Si", "Si", "C", "C", "C", "C", "Si", "Si", "Si", "Si", "C", "C", "C", "C", "Si", "Si", "Si", "Si", "C", "C", "C", "C", "Si", "Si", "Si", "Si", "C", "C", "C", "C", "Si", "Si", "Si", "Si", "C", "C", "C", "C", "Si", "Si", "Si", "Si", "C", "C", "C", "C", "Si", "Si", "Si", "Si", "C", "C", "C", "C", "Si", "Si", "Si", "Si", "C", "C", "C", "C", "Zr", "Zr", "Zr", "Zr", "Zr", "Zr", "Zr", "Zr", "Zr", "Zr", "Zr", "Zr", "Zr", "Zr"], "cartesian_positions_angstrom": [[3.074, 0.068, -15.297], [6.15, 0.068, -15.297], [6.152, 3.584, -12.554], [3.076, 3.584, -12.554], [1.538, 0.92, -12.554], [4.614, 0.92, -12.554], [7.69, 2.683, -10.382], [4.614, 2.683, -10.382], [6.152, 5.347, -10.382], [3.076, 5.347, -10.382], [1.538, 0.907, -9.753], [4.614, 0.907, -9.753], [6.152, 3.571, -9.753], [3.076, 3.571, -9.753], [1.539, 0.901, -7.869], [4.614, 0.901, -7.869], [3.077, 3.565, -7.869], [6.152, 3.565, -7.869], [7.69, 4.452, -7.249], [3.076, 1.788, -7.249], [6.152, 1.788, -7.249], [4.614, 4.452, -7.249], [3.076, 1.782, -5.352], [4.614, 4.446, -5.352], [6.152, 1.783, -5.352], [7.69, 4.446, -5.353], [4.614, 0.894, -4.722], [6.152, 3.557, -4.722], [1.538, 0.894, -4.722], [3.076, 3.557, -4.722], [4.614, 0.888, -2.832], [6.152, 3.552, -2.832], [1.538, 0.888, -2.832], [3.076, 3.552, -2.832], [0.0, 0.0, -2.209], [7.69, 2.664, -2.209], [6.152, 5.327, -2.209], [4.614, 2.664, -2.209], [0.0, 0.0, -0.315], [7.69, 2.664, -0.315], [6.152, 5.327, -0.315], [4.614, 2.664, -0.315], [4.614, 0.888, 0.315], [6.152, 3.552, 0.315], [1.538, 0.888, 0.315], [3.076, 3.552, 0.315], [4.614, 0.888, 2.203], [6.152, 3.552, 2.203], [1.538, 0.888, 2.203], [3.076, 3.552, 2.203], [3.076, 1.776, 2.826], [4.614, 4.44, 2.826], [6.152, 1.776, 2.826], [7.69, 4.44, 2.826], [3.076, 1.78, 4.722], [4.614, 4.443, 4.722], [6.152, 1.779, 4.722], [7.69, 4.443, 4.722], [4.614, 0.892, 5.356], [6.152, 3.556, 5.356], [1.538, 0.892, 5.356], [3.076, 3.556, 5.356], [6.152, 3.56, 7.245], [3.077, 3.56, 7.244], [4.615, 0.896, 7.245], [1.539, 0.896, 7.245], [3.077, 0.009, 7.868], [6.153, 0.009, 7.868], [7.69, 2.672, 7.868], [4.615, 2.672, 7.868], [7.69, 2.678, 9.761], [4.615, 2.678, 9.761], [6.153, 5.342, 9.761], [3.077, 5.342, 9.761], [1.539, 0.903, 10.407], [4.615, 0.903, 10.407], [3.077, 3.567, 10.407], [6.153, 3.567, 10.407], [3.077, 1.795, 12.166], [6.153, 1.795, 12.166], [7.691, 4.458, 12.164], [4.615, 4.458, 12.165], [1.534, 2.675, 14.842], [4.61, 2.675, 14.842], [3.072, 5.338, 14.84], [6.147, 5.339, 14.84], [3.09, 1.828, 17.544], [6.165, 1.828, 17.544], [7.702, 4.492, 17.542], [4.626, 4.492, 17.542], [1.545, 2.662, 20.335], [4.621, 2.662, 20.335]]}}, {"contact_face": "(0001)", "contact_strains_percent": [-5.2, -5.2], "area_angstrom2": 24.6, "formula": "C24Si24Zr21", "electron_barrier_eV": 0.88, "hole_barrier_eV": 2.26, "interface_energy_J_per_m2": -0.13, "rough_electron_barrier_at_the_opposite_face_eV": 1.07, "k_mesh": [6, 6, 1], "largest_force_eV_per_angstrom": 0.101, "relaxation_settled": true, "thickest_mixed_layer_angstrom": 0.0, "contact_atoms": 21, "contact_atoms_over_3.6_angstrom_from_the_semiconductors": 15, "structure_from_the_learned_potential": {"lattice_angstrom": [[4.614, 2.664, 0.0], [-4.614, 2.664, 0.0], [-3.059, -0.01, 38.457]], "species": ["Zr", "Zr", "Zr", "Zr", "Zr", "Zr", "Si", "Si", "Si", "C", "C", "C", "Si", "Si", "Si", "C", "C", "C", "Si", "Si", "Si", "C", "C", "C", "Si", "Si", "Si", "C", "C", "C", "Si", "Si", "Si", "C", "C", "C", "Si", "Si", "Si", "C", "C", "C", "Si", "Si", "Si", "C", "C", "C", "Si", "Si", "Si", "C", "C", "C", "Zr", "Zr", "Zr", "Zr", "Zr", "Zr", "Zr", "Zr", "Zr", "Zr", "Zr", "Zr", "Zr", "Zr", "Zr"], "cartesian_positions_angstrom": [[1.544, 2.676, -12.771], [-1.531, 2.676, -12.771], [0.006, 0.012, -12.771], [-3.072, 1.78, -10.026], [0.004, 1.78, -10.026], [-1.534, 4.444, -10.026], [0.002, 3.553, -7.862], [-3.074, 3.553, -7.863], [3.077, 3.553, -7.862], [1.539, 4.441, -7.257], [-1.536, 4.441, -7.257], [0.001, 1.776, -7.257], [0.001, 1.779, -5.352], [1.539, 4.442, -5.352], [-1.537, 4.443, -5.352], [1.539, 0.891, -4.732], [-1.537, 0.891, -4.732], [0.001, 3.554, -4.732], [1.538, 0.888, -2.832], [-1.538, 0.888, -2.832], [0.0, 3.552, -2.832], [-1.538, 2.664, -2.209], [0.0, 0.0, -2.209], [1.538, 2.664, -2.209], [-1.538, 2.664, -0.315], [0.0, 0.0, -0.315], [1.538, 2.664, -0.315], [1.538, 0.888, 0.315], [-1.538, 0.888, 0.315], [0.0, 3.552, 0.315], [1.538, 0.888, 2.203], [-1.538, 0.888, 2.203], [0.0, 3.552, 2.203], [0.0, 1.776, 2.826], [1.538, 4.44, 2.826], [-1.538, 4.44, 2.826], [0.001, 1.776, 4.717], [1.538, 4.439, 4.718], [-1.538, 4.439, 4.718], [1.538, 0.888, 5.356], [-1.537, 0.888, 5.356], [0.0, 3.55, 5.357], [1.537, 0.886, 7.231], [-0.001, 3.551, 7.232], [3.076, 3.55, 7.231], [1.538, 2.662, 7.863], [-1.539, 2.662, 7.863], [-0.0, -0.002, 7.865], [1.538, 2.661, 9.747], [-1.537, 2.661, 9.748], [-4.613, 2.661, 9.748], [-3.075, 3.549, 10.392], [-1.538, 0.885, 10.392], [0.0, 3.549, 10.392], [0.002, 1.77, 12.171], [-1.536, 4.434, 12.171], [-3.074, 1.77, 12.171], [-1.535, 2.643, 14.853], [-4.61, 2.643, 14.853], [1.541, 2.643, 14.853], [0.007, 1.766, 17.57], [1.545, 4.429, 17.57], [-1.531, 4.43, 17.57], [-1.526, 2.655, 20.27], [0.012, 5.319, 20.27], [1.549, 2.655, 20.27], [0.017, 1.767, 22.97], [1.555, 4.43, 22.97], [-1.521, 4.43, 22.97]]}, "structure_relaxed_in_r2scan": {"lattice_angstrom": [[4.614, 2.664, 0.0], [-4.614, 2.664, 0.0], [-3.064, -0.018, 38.429]], "species": ["Zr", "Zr", "Zr", "Zr", "Zr", "Zr", "Si", "Si", "Si", "C", "C", "C", "Si", "Si", "Si", "C", "C", "C", "Si", "Si", "Si", "C", "C", "C", "Si", "Si", "Si", "C", "C", "C", "Si", "Si", "Si", "C", "C", "C", "Si", "Si", "Si", "C", "C", "C", "Si", "Si", "Si", "C", "C", "C", "Si", "Si", "Si", "C", "C", "C", "Zr", "Zr", "Zr", "Zr", "Zr", "Zr", "Zr", "Zr", "Zr", "Zr", "Zr", "Zr", "Zr", "Zr", "Zr"], "cartesian_positions_angstrom": [[1.541, 2.656, -12.778], [-1.535, 2.656, -12.778], [0.003, -0.008, -12.778], [-3.074, 1.783, -10.058], [0.002, 1.783, -10.058], [-1.536, 4.447, -10.058], [0.002, 3.556, -7.88], [-3.074, 3.556, -7.88], [3.077, 3.556, -7.88], [1.54, 4.444, -7.243], [-1.536, 4.444, -7.243], [0.002, 1.78, -7.243], [0.001, 1.777, -5.354], [1.539, 4.441, -5.354], [-1.537, 4.441, -5.354], [1.539, 0.889, -4.719], [-1.537, 0.889, -4.719], [0.001, 3.552, -4.719], [1.538, 0.888, -2.832], [-1.538, 0.888, -2.832], [0.0, 3.552, -2.832], [-1.538, 2.664, -2.209], [0.0, 0.0, -2.209], [1.538, 2.664, -2.209], [-1.538, 2.664, -0.315], [0.0, 0.0, -0.315], [1.538, 2.664, -0.315], [1.538, 0.888, 0.315], [-1.538, 0.888, 0.315], [0.0, 3.552, 0.315], [1.538, 0.888, 2.203], [-1.538, 0.888, 2.203], [0.0, 3.552, 2.203], [0.0, 1.776, 2.826], [1.538, 4.44, 2.826], [-1.538, 4.44, 2.826], [0.0, 1.775, 4.723], [1.538, 4.439, 4.722], [-1.538, 4.439, 4.722], [1.538, 0.887, 5.354], [-1.538, 0.887, 5.354], [0.0, 3.551, 5.354], [1.539, 0.887, 7.246], [0.001, 3.55, 7.246], [3.076, 3.55, 7.246], [1.539, 2.662, 7.865], [-1.537, 2.662, 7.865], [0.001, -0.001, 7.865], [1.539, 2.662, 9.761], [-1.537, 2.662, 9.761], [-4.612, 2.662, 9.761], [-3.074, 3.55, 10.401], [-1.536, 0.886, 10.401], [0.001, 3.55, 10.401], [0.002, 1.773, 12.165], [-1.536, 4.437, 12.165], [-3.074, 1.773, 12.165], [-1.536, 2.628, 14.855], [-4.612, 2.628, 14.855], [1.54, 2.628, 14.855], [0.007, 1.799, 17.54], [1.545, 4.463, 17.54], [-1.531, 4.463, 17.54], [-1.528, 2.639, 20.256], [0.01, 5.302, 20.256], [1.548, 2.639, 20.256], [0.013, 1.78, 22.942], [1.551, 4.443, 22.942], [-1.525, 4.443, 22.942]]}}, {"contact_face": "(0001)", "contact_strains_percent": [-5.2, -5.2], "area_angstrom2": 57.4, "formula": "C64Si63Zr49", "electron_barrier_eV": 1.02, "hole_barrier_eV": 2.12, "interface_energy_J_per_m2": -0.01, "rough_electron_barrier_at_the_opposite_face_eV": 0.82, "k_mesh": [4, 4, 1], "largest_force_eV_per_angstrom": 0.083, "relaxation_settled": true, "thickest_mixed_layer_angstrom": 1.5, "contact_atoms": 49, "contact_atoms_over_3.6_angstrom_from_the_semiconductors": 32, "structure_from_the_learned_potential": {"lattice_angstrom": [[6.152, 5.327, 0.0], [-7.689, 2.664, 0.0], [-1.129, -2.282, 41.15]], "species": ["Zr", "Zr", "Zr", "Zr", "Zr", "Zr", "Zr", "Zr", "Zr", "Zr", "Zr", "Zr", "Zr", "Zr", "Si", "Si", "Si", "Si", "Si", "Si", "Si", "C", "C", "C", "C", "C", "C", "C", "Si", "Si", "Si", "Si", "Si", "Si", "Si", "C", "C", "C", "C", "C", "C", "C", "Si", "Si", "Si", "Si", "Si", "Si", "Si", "C", "C", "C", "C", "C", "C", "C", "Si", "Si", "Si", "Si", "Si", "Si", "Si", "C", "C", "C", "C", "C", "C", "C", "Si", "Si", "Si", "Si", "Si", "Si", "Si", "C", "C", "C", "C", "C", "C", "C", "Si", "Si", "Si", "Si", "Si", "Si", "Si", "C", "C", "C", "C", "C", "C", "C", "Si", "Si", "Si", "Si", "Si", "Si", "Si", "C", "C", "C", "C", "C", "C", "C", "Si", "Si", "Si", "Si", "Si", "Si", "Si", "C", "C", "C", "C", "C", "C", "C", "Si", "Si", "Si", "Si", "Si", "Si", "Si", "C", "C", "C", "C", "C", "C", "C", "Zr", "Zr", "Zr", "Zr", "Zr", "Zr", "Zr", "C", "Zr", "Zr", "Zr", "Zr", "Zr", "Zr", "Zr", "Zr", "Zr", "Zr", "Zr", "Zr", "Zr", "Zr", "Zr", "Zr", "Zr", "Zr", "Zr", "Zr", "Zr", "Zr", "Zr", "Zr", "Zr", "Zr", "Zr", "Zr"], "cartesian_positions_angstrom": [[1.319, 1.182, -15.414], [-0.487, 6.05, -15.355], [4.661, 5.16, -15.336], [-3.833, 1.95, -15.361], [-3.46, 4.965, -15.303], [-1.148, 2.985, -15.276], [1.75, 4.215, -15.244], [1.523, 6.191, -12.534], [-3.06, 3.536, -12.529], [3.103, 3.54, -12.505], [-1.59, 6.22, -12.516], [-1.528, 0.957, -12.509], [0.039, 3.573, -12.484], [-6.136, 3.537, -12.481], [3.076, 5.331, -10.359], [6.147, 5.33, -10.354], [-0.0, 5.34, -10.351], [-4.606, 2.657, -10.353], [-3.075, 5.323, -10.346], [1.545, 2.665, -10.345], [-1.534, 2.671, -10.344], [-6.15, 3.548, -9.775], [-1.538, 0.893, -9.766], [0.006, 3.559, -9.766], [-1.541, 6.219, -9.763], [3.079, 3.554, -9.763], [1.539, 6.215, -9.759], [-3.075, 3.55, -9.757], [-6.151, 3.553, -7.869], [-1.539, 0.892, -7.866], [-1.539, 6.219, -7.864], [0.001, 3.556, -7.866], [1.539, 6.217, -7.863], [3.077, 3.555, -7.864], [-3.076, 3.553, -7.861], [0.0, 1.778, -7.264], [-0.0, 7.106, -7.261], [-1.538, 4.443, -7.259], [-4.615, 4.442, -7.26], [4.613, 4.443, -7.259], [-3.076, 1.778, -7.257], [1.538, 4.442, -7.258], [0.0, 1.776, -5.352], [1.538, 4.439, -5.35], [-4.614, 4.44, -5.35], [4.614, 4.441, -5.35], [-3.076, 1.776, -5.349], [-1.538, 4.44, -5.35], [0.0, 7.105, -5.351], [-6.152, 3.552, -4.728], [3.076, 3.552, -4.727], [-3.076, 3.552, -4.728], [-1.538, 6.216, -4.728], [-1.537, 0.888, -4.728], [-0.001, 3.551, -4.728], [1.537, 6.215, -4.728], [-6.152, 3.552, -2.832], [3.076, 3.552, -2.832], [-3.076, 3.552, -2.832], [-1.538, 6.215, -2.832], [-1.538, 0.888, -2.832], [0.0, 3.552, -2.832], [1.538, 6.215, -2.832], [-4.614, 2.664, -2.209], [-3.076, 5.327, -2.209], [-1.538, 2.664, -2.209], [0.0, 5.327, -2.209], [0.0, 0.0, -2.209], [1.538, 2.664, -2.209], [3.076, 5.327, -2.209], [-4.614, 2.664, -0.315], [-3.076, 5.327, -0.315], [-1.538, 2.664, -0.315], [0.0, 5.327, -0.315], [0.0, 0.0, -0.315], [1.538, 2.664, -0.315], [3.076, 5.327, -0.315], [-6.152, 3.552, 0.315], [3.076, 3.552, 0.315], [-3.076, 3.552, 0.315], [-1.538, 6.215, 0.315], [-1.538, 0.888, 0.315], [0.0, 3.552, 0.315], [1.538, 6.215, 0.315], [-6.152, 3.552, 2.203], [3.076, 3.552, 2.203], [-3.076, 3.552, 2.203], [-1.538, 6.215, 2.203], [-1.538, 0.888, 2.203], [0.0, 3.552, 2.203], [1.538, 6.215, 2.203], [0.0, 1.776, 2.826], [1.538, 4.44, 2.826], [-4.614, 4.44, 2.826], [4.614, 4.44, 2.826], [-3.076, 1.776, 2.826], [-1.538, 4.44, 2.826], [0.0, 7.103, 2.826], [-0.0, 1.775, 4.719], [1.538, 4.439, 4.719], [-4.613, 4.439, 4.719], [4.614, 4.439, 4.719], [-3.076, 1.776, 4.719], [-1.538, 4.44, 4.719], [0.0, 7.103, 4.719], [-6.152, 3.551, 5.355], [3.076, 3.551, 5.356], [-3.076, 3.551, 5.356], [-1.538, 6.215, 5.356], [-1.539, 0.887, 5.356], [-0.0, 3.551, 5.355], [1.538, 6.214, 5.356], [1.538, 6.214, 7.235], [-6.153, 3.55, 7.235], [-3.076, 3.55, 7.235], [-0.0, 3.55, 7.235], [3.075, 3.549, 7.237], [-1.537, 6.214, 7.237], [-1.54, 0.887, 7.236], [-1.539, 2.663, 7.864], [0.001, 5.326, 7.863], [1.537, 2.66, 7.863], [-0.001, -0.001, 7.864], [3.074, 5.325, 7.865], [-4.614, 2.662, 7.865], [-3.075, 5.325, 7.865], [0.006, 5.325, 9.752], [-0.003, -0.001, 9.752], [-1.541, 2.668, 9.752], [1.535, 2.657, 9.752], [3.076, 5.322, 9.753], [-3.072, 5.328, 9.753], [-4.614, 2.662, 9.754], [3.077, 3.542, 10.387], [-1.545, 0.888, 10.387], [-1.532, 6.218, 10.388], [0.0, 3.549, 10.388], [-6.155, 3.55, 10.399], [1.539, 6.21, 10.4], [-3.074, 3.553, 10.4], [1.564, 4.369, 12.168], [-0.07, 1.781, 12.168], [0.013, 7.123, 12.174], [-1.493, 4.492, 12.175], [-3.099, 1.771, 12.176], [-4.598, 4.413, 12.176], [4.614, 4.436, 12.216], [0.001, 3.537, 13.629], [-4.614, 2.651, 14.841], [-1.397, 6.894, 15.007], [3.945, 5.978, 15.01], [0.844, 1.946, 15.003], [-4.079, 5.734, 15.012], [0.961, 5.06, 15.007], [-1.798, 3.606, 15.008], [-6.354, 2.87, 17.691], [2.207, 6.367, 17.68], [-3.56, 4.036, 17.692], [4.61, 4.423, 17.802], [-1.061, 2.108, 17.684], [-0.717, 5.174, 17.689], [1.767, 3.335, 17.686], [-1.314, 6.844, 20.444], [1.099, 4.936, 20.38], [-4.625, 2.656, 20.403], [-4.181, 5.69, 20.433], [3.948, 6.09, 20.42], [-1.756, 3.792, 20.39], [0.657, 1.89, 20.392], [-6.368, 2.942, 23.136], [2.18, 6.352, 23.062], [-3.481, 4.038, 23.081], [4.573, 4.423, 23.143], [-1.098, 2.118, 23.111], [-0.656, 5.208, 23.115], [1.738, 3.286, 23.11]]}, "structure_relaxed_in_r2scan": {"lattice_angstrom": [[6.152, 5.327, 0.0], [-7.689, 2.664, 0.0], [-1.187, -2.205, 41.15]], "species": ["Zr", "Zr", "Zr", "Zr", "Zr", "Zr", "Zr", "Zr", "Zr", "Zr", "Zr", "Zr", "Zr", "Zr", "Si", "Si", "Si", "Si", "Si", "Si", "Si", "C", "C", "C", "C", "C", "C", "C", "Si", "Si", "Si", "Si", "Si", "Si", "Si", "C", "C", "C", "C", "C", "C", "C", "Si", "Si", "Si", "Si", "Si", "Si", "Si", "C", "C", "C", "C", "C", "C", "C", "Si", "Si", "Si", "Si", "Si", "Si", "Si", "C", "C", "C", "C", "C", "C", "C", "Si", "Si", "Si", "Si", "Si", "Si", "Si", "C", "C", "C", "C", "C", "C", "C", "Si", "Si", "Si", "Si", "Si", "Si", "Si", "C", "C", "C", "C", "C", "C", "C", "Si", "Si", "Si", "Si", "Si", "Si", "Si", "C", "C", "C", "C", "C", "C", "C", "Si", "Si", "Si", "Si", "Si", "Si", "Si", "C", "C", "C", "C", "C", "C", "C", "Si", "Si", "Si", "Si", "Si", "Si", "Si", "C", "C", "C", "C", "C", "C", "C", "Zr", "Zr", "Zr", "Zr", "Zr", "Zr", "Zr", "C", "Zr", "Zr", "Zr", "Zr", "Zr", "Zr", "Zr", "Zr", "Zr", "Zr", "Zr", "Zr", "Zr", "Zr", "Zr", "Zr", "Zr", "Zr", "Zr", "Zr", "Zr", "Zr", "Zr", "Zr", "Zr", "Zr", "Zr", "Zr"], "cartesian_positions_angstrom": [[1.361, 1.051, -15.451], [-0.485, 5.889, -15.336], [4.702, 5.109, -15.344], [-3.798, 1.874, -15.394], [-3.414, 4.92, -15.328], [-1.106, 2.881, -15.282], [1.766, 4.124, -15.357], [1.506, 6.185, -12.571], [-3.06, 3.507, -12.555], [3.097, 3.567, -12.544], [-1.621, 6.243, -12.534], [-1.539, 0.979, -12.497], [0.044, 3.605, -12.525], [-6.142, 3.551, -12.454], [3.065, 5.338, -10.384], [6.138, 5.334, -10.371], [-0.01, 5.354, -10.379], [-4.598, 2.662, -10.376], [-3.084, 5.324, -10.382], [1.542, 2.684, -10.374], [-1.532, 2.693, -10.369], [-6.15, 3.558, -9.776], [-1.546, 0.906, -9.762], [0.003, 3.573, -9.752], [-1.55, 6.224, -9.751], [3.078, 3.563, -9.751], [1.533, 6.223, -9.747], [-3.076, 3.559, -9.741], [-6.153, 3.558, -7.879], [-1.542, 0.898, -7.872], [-1.543, 6.223, -7.868], [-0.0, 3.563, -7.867], [1.535, 6.222, -7.864], [3.075, 3.56, -7.868], [-3.078, 3.558, -7.862], [-0.001, 1.783, -7.256], [-0.004, 7.112, -7.252], [-1.54, 4.448, -7.247], [-4.618, 4.446, -7.251], [4.611, 4.45, -7.25], [-3.078, 1.782, -7.247], [1.537, 4.447, -7.246], [-0.0, 1.78, -5.354], [1.538, 4.443, -5.35], [-4.616, 4.443, -5.352], [4.612, 4.444, -5.352], [-3.077, 1.779, -5.35], [-1.538, 4.444, -5.35], [-0.002, 7.108, -5.353], [-6.153, 3.554, -4.723], [3.076, 3.554, -4.722], [-3.077, 3.555, -4.723], [-1.54, 6.219, -4.723], [-1.538, 0.892, -4.723], [-0.001, 3.554, -4.723], [1.536, 6.219, -4.723], [-6.152, 3.552, -2.832], [3.076, 3.552, -2.832], [-3.076, 3.552, -2.832], [-1.538, 6.215, -2.832], [-1.538, 0.888, -2.832], [0.0, 3.552, -2.832], [1.538, 6.215, -2.832], [-4.614, 2.664, -2.209], [-3.076, 5.327, -2.209], [-1.538, 2.664, -2.209], [0.0, 5.327, -2.209], [0.0, 0.0, -2.209], [1.538, 2.664, -2.209], [3.076, 5.327, -2.209], [-4.614, 2.664, -0.315], [-3.076, 5.327, -0.315], [-1.538, 2.664, -0.315], [0.0, 5.327, -0.315], [0.0, 0.0, -0.315], [1.538, 2.664, -0.315], [3.076, 5.327, -0.315], [-6.152, 3.552, 0.315], [3.076, 3.552, 0.315], [-3.076, 3.552, 0.315], [-1.538, 6.215, 0.315], [-1.538, 0.888, 0.315], [0.0, 3.552, 0.315], [1.538, 6.215, 0.315], [-6.152, 3.552, 2.203], [3.076, 3.552, 2.203], [-3.076, 3.552, 2.203], [-1.538, 6.215, 2.203], [-1.538, 0.888, 2.203], [0.0, 3.552, 2.203], [1.538, 6.215, 2.203], [0.0, 1.776, 2.826], [1.538, 4.44, 2.826], [-4.614, 4.44, 2.826], [4.614, 4.44, 2.826], [-3.076, 1.776, 2.826], [-1.538, 4.44, 2.826], [0.0, 7.103, 2.826], [0.001, 1.775, 4.722], [1.54, 4.438, 4.722], [-4.612, 4.439, 4.722], [4.615, 4.439, 4.722], [-3.074, 1.775, 4.722], [-1.536, 4.439, 4.722], [0.001, 7.102, 4.722], [-6.151, 3.551, 5.354], [3.078, 3.55, 5.355], [-3.074, 3.551, 5.353], [-1.536, 6.214, 5.354], [-1.537, 0.887, 5.354], [0.002, 3.551, 5.355], [1.54, 6.214, 5.353], [1.542, 6.212, 7.242], [-6.149, 3.55, 7.243], [-3.073, 3.551, 7.242], [0.003, 3.549, 7.245], [3.08, 3.549, 7.245], [-1.535, 6.214, 7.244], [-1.536, 0.885, 7.244], [-1.537, 2.662, 7.864], [0.004, 5.326, 7.865], [1.541, 2.66, 7.866], [0.003, -0.001, 7.865], [3.079, 5.324, 7.865], [-4.61, 2.661, 7.859], [-3.071, 5.326, 7.865], [0.009, 5.324, 9.758], [0.002, 0.0, 9.759], [-1.536, 2.663, 9.756], [1.541, 2.659, 9.76], [3.079, 5.321, 9.761], [-3.068, 5.324, 9.76], [-4.609, 2.659, 9.749], [3.082, 3.543, 10.4], [-1.539, 0.887, 10.4], [-1.528, 6.217, 10.4], [0.003, 3.549, 10.399], [-6.144, 3.544, 10.401], [1.546, 6.216, 10.401], [-3.075, 3.549, 10.4], [1.567, 4.394, 12.174], [-0.037, 1.784, 12.163], [-0.011, 7.11, 12.156], [-1.49, 4.464, 12.164], [-3.088, 1.76, 12.162], [-4.599, 4.424, 12.155], [4.615, 4.434, 12.17], [0.002, 3.536, 13.636], [-4.622, 2.662, 14.818], [-1.415, 6.825, 14.98], [3.979, 5.974, 14.998], [0.777, 1.922, 15.027], [-4.147, 5.763, 15.003], [0.966, 5.047, 15.025], [-1.821, 3.636, 15.014], [-6.362, 2.887, 17.656], [2.172, 6.368, 17.66], [-3.564, 4.042, 17.674], [4.606, 4.424, 17.763], [-1.106, 2.141, 17.661], [-0.699, 5.176, 17.689], [1.759, 3.339, 17.662], [-1.294, 6.854, 20.444], [1.111, 4.951, 20.393], [-4.61, 2.676, 20.416], [-4.168, 5.696, 20.412], [3.959, 6.096, 20.38], [-1.747, 3.807, 20.387], [0.674, 1.905, 20.372], [-6.382, 2.923, 23.145], [2.187, 6.354, 23.09], [-3.516, 4.046, 23.11], [4.574, 4.425, 23.111], [-1.111, 2.111, 23.076], [-0.671, 5.169, 23.155], [1.732, 3.261, 23.143]]}}], "run_times": ["structure search with the learned potential PET-MAD, 3 runs (69 to 176 atoms): 405 to 1,054 s each on 16 vCPUs (AMD EPYC).", "r²SCAN relaxation in our DFT code, 3 runs (69 to 176 atoms): 73 to 129 s each on 16 vCPUs (AMD EPYC, Intel Xeon).", "r²SCAN single point in our DFT code (92 atoms): 147 s on 16 vCPUs (AMD EPYC).", "r²SCAN single point in our DFT code, 2 runs (69 to 176 atoms): 57 to 177 s each on 16 vCPUs (AMD EPYC, Intel Xeon)."]}